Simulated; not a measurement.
{"formula": "ZnBr2", "space_group": "I4_1/acd", "property": "point defect", "of": {"defect": "Mn on Zn's site"}, "method": {"name": "HSE06 supercell at one k-point, with the atoms held where r²SCAN+rVV10 left them after a search in PBEsol, and corrected for its size", "program": "VASP 6.6.1, with our DFT code for the band gap and the permittivities, and pydefect 0.10.1 for the correction", "known_error": "Twelve levels of V to Ni in five semiconductors, none an oxide or halide, lay 0.2 eV too near the valence band on average and up to 0.75."}, "notes": ["Charges from +3 to −3 were calculated, in a supercell of 48 atoms whose images lie 11.2 Å apart. There, at one mean-value k-point, away from Γ, VASP relaxed 43 defect structures with PBEsol, and then, with r²SCAN+rVV10, the best at each charge that the defect held. A relaxation stops, often at its first step in the second functional, once it is predicted to gain under 4 meV more in the first or 8 meV in the second, and that gain is counted. One that runs out of steps may have up to 50 meV left. The size correction (after Kumagai and Oba) uses a static permittivity of 4.9 to 5.4 by axis.", "VASP then ran HSE06 on five of the defect's structures and on the perfect cell, with the atoms held. Those are the states that were stable in r²SCAN or might become so, with any other spin that lay lowest in PBEsol but that neither of the two could hold, and the hybrid hasn't tested any other charge. The valence-band top is the perfect cell's highest level, moved by r²SCAN's step from its k-point to the true top, and the gap of 4.5 eV is HSE06's by our DFT code.", "Where Mn has a partly filled d or f shell, its levels are less sure, since its structures and spins come from semilocal functionals, and a hybrid too can misplace such a shell.", "Only the nearest neighbours are listed, so longer bonds may be left out.", "The remaining notes are on the crystal's structure and ground state.", "The gap of a halide in r²SCAN+rVV10 is typically 25 to 35% too narrow, by our tests."], "caution": "Some of these results are doubtful; see the notes after them.", "values": {"host_band_gap_eV": 4.51, "stable_charges": [0], "transition_levels": []}, "structure": {"origin_choice": 2, "cell": {"a": 11.204, "c": 21.837}, "sites": [["Zn", "32g", 0.1159, 0.1244, 0.3128], ["Br", "16d", 0, 0.25, 0.0042], ["Br", "16e", 0.2429, 0, 0.25], ["Br", "32g", 0.0082, -0.0015, 0.8755]], "relaxed_in": "r²SCAN+rVV10", "starting_structure": "a measured one from the Crystallography Open Database"}, "ground_state": {"method": "r²SCAN+rVV10", "program": "our DFT code", "energy_above_hull_meV_per_atom": 0, "magnetic_order": "none"}, "notes_on_the_results": {"notes": ["The defect is neutral at every Fermi level, with no level found in the gap. No positive state was found to be stable in the gap (though the crossing (+1/0) lies only 0.14 eV inside the valence band). No negative state was found to be stable in the gap (though the crossing (0/−2) lies only 0.07 eV inside the conduction band).", "Counting from the valence-band top, the study from r²SCAN+rVV10's energies, in the same gap, has (+1/0) at 0.31 eV; (0/−2) at 4.44 eV.", "At a charge of 0, with five unpaired electrons and 98% of the atoms' spin on one Mn, it has 4 Br at 2.51 Å, where Zn had 4 Br at 2.41 Å.", "In HSE06 some of the charge is in a band at a charge of −3, so that state is left out.", "HSE06 often makes so wide a gap too narrow, by a few tenths of an eV or, in the widest, by over 2 eV, so levels may lie further from one edge or both than is given, and one just inside the true gap may be missed.", "Another form of this crystal is 1 meV per atom lower, so this one may be unstable to a distortion that this supercell can't hold."]}, "run_times": {"this_property": ["Our DFT code, r²SCAN single point (48 atoms, 2×2×2 k-mesh): 24 s on 4 vCPUs (AMD EPYC).", "Our DFT code, r²SCAN single point (48 atoms, 32 k-points): 14 s on 16 vCPUs (AMD EPYC).", "Our DFT code, r²SCAN single point with band energies, 3 runs (48 atoms): from 7 s (2×2×2 k-mesh, bands at 3 k-points) to 24 s (2×2×2 k-mesh, bands at 20 k-points) on 16 vCPUs (AMD EPYC), summing to 40 s.", "Our DFT code, HSE06 single point (48 atoms, 9 k-points): 2.9 min on 32 vCPUs (Intel Xeon).", "Our DFT code, r²SCAN DFPT Γ-point phonons, permittivity and Born charges with their ground state (48 atoms, 2×2×2 k-mesh, further k-points of its own for the field's response): 82 s on 16 vCPUs (AMD EPYC).", "pydefect, finite-size charge corrections, 49 runs: 1 to 4 s each on 4 vCPUs, summing to 1.9 min.", "Its runs, timed or not, include those on the perfect crystal, and the semilocal search for the defect's structures."]}}